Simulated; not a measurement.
{"formula": "SrPdP6", "space_group": "C2/m", "property": "elastic stiffness", "method": {"name": "r²SCAN, from the stresses under strains of about 1% with the atoms relaxed, at 0 K", "program": "dft", "known_error": "In our tests of r²SCAN on semiconductors and insulators without moments, the bulk modulus was typically 6% from the measured one (167 crystals), and the shear modulus 4%, mostly too high (57). The strained cells have tetrahedra with Blöchl's correction."}, "notes": ["The constants are the independent ones, in Voigt's notation, with x along a and y in the plane of a and b.", "The first three moduli are a polycrystal's, as Hill's means of Reuss's and Voigt's bounds, and they give the sound speeds and the Debye temperature. The hydrostatic bulk modulus is a single crystal's, in the limit of zero pressure. The minimum conductivity is Cahill's estimate of what vibrations alone would carry in the same solid fully disordered, at high temperature, and isn't the crystal's.", "An elastically stable crystal can still have unstable vibrations."], "caution": "Some of these results are doubtful; see the notes after them.", "structure": {"cell": {"a": 8.29, "b": 8.057, "c": 6.165, "beta": 122.62}, "sites": [["Sr", "2a", 0, 0, 0], ["Pd", "2c", 0, 0, 0.5], ["P", "4i", 0.479, 0, 0.8045], ["P", "8j", 0.2444, 0.3031, 0.3285]], "relaxed_in": "r²SCAN", "starting_structure": "a calculated one from the Alexandria database"}, "values": {"bulk_modulus_GPa": 46.7, "shear_modulus_GPa": 25.6, "young_modulus_GPa": 65.0, "poisson_ratio": 0.27, "elastically_stable": true, "elastic_constants_GPa": {"C11": 45.1, "C12": 41.8, "C13": 31.8, "C22": 119, "C23": 58.8, "C33": 99.5, "C44": 53.6, "C55": 20.2, "C66": 36.6, "C15": 12.7, "C25": 14.5, "C35": 13.5, "C46": 24.9}, "density_g_per_cm3": 3.64, "hydrostatic_bulk_modulus_GPa": 34.8, "bulk_modulus_bounds_GPa": [34.8, 58.7], "shear_modulus_bounds_GPa": [20.4, 30.8], "universal_anisotropy_index": 3.2, "bulk_over_shear_modulus": 1.82, "young_moduli_along_x_y_z_GPa": [26.2, 68.7, 65.6], "linear_compressibilities_along_x_y_z_per_TPa": [24.1, -0.3, 5.02], "longitudinal_sound_speed_km_per_s": 4.71, "transverse_sound_speed_km_per_s": 2.65, "mean_sound_speed_km_per_s": 2.95, "debye_temperature_K": 315, "minimum_lattice_thermal_conductivity_W_per_m_K": 0.72}, "ground_state": {"method": "r²SCAN", "program": "dft", "energy_above_hull_meV_per_atom": 120, "magnetic_order": "none"}, "notes_on_the_results": {"notes": ["The crystal is so anisotropic that its polycrystal's moduli are only a rough guide.", "The remaining notes are on the crystal's structure and ground state.", "In r²SCAN, a gap as narrow as this crystal's is often half the real one, or less."]}, "run_times": {"this_property": ["r²SCAN relaxation in a fixed cell for the elastic constants, 8 runs (8 atoms, 1,584 k-points): from 13 s (4 steps) to 46 s (5 steps) on 16 vCPUs (AMD EPYC), summing to 3.5 min."]}}